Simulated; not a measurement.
{"formula": "Ca2CuZn3", "space_group": "Fmmm", "property": "electric field gradients and quadrupole couplings", "method": {"name": "r²SCAN", "program": "dft", "known_error": "In our tests on 74 crystals, 83 quadrupole couplings of various elements lay typically 10% from the measured ones, and within 25% four times in five, though small ones can be far off."}, "notes": ["The gradients are for atoms at rest. Vzz is the tensor's principal value of largest size. A coupling is the size of eQVzz/h, for the isotope's tabulated quadrupole moment Q (Stone, IAEA, INDC(NDS)-0833, 2021). A site's number counts its element's sites in the structure's order."], "caution": "Some of these results are doubtful; see the notes after them.", "structure": {"cell": {"a": 7.772, "b": 8.69, "c": 15.018}, "sites": [["Ca", "8f", 0.25, 0.25, 0.25], ["Ca", "8g", 0.2468, 0, 0], ["Cu", "8i", 0, 0, 0.1665], ["Zn", "8i", 0, 0, 0.331], ["Zn", "16m", 0, 0.2467, 0.0847]], "relaxed_in": "r²SCAN", "starting_structure": "a calculated one from the Alexandria database"}, "values": {"sites": {"Ca1": {"Vzz_1e21_V_per_m2": -1.25, "asymmetry": 0.02, "isotope": "43Ca", "quadrupole_coupling_size_MHz": 1.23, "highest_NQR_line_MHz": 0.263}, "Ca2": {"Vzz_1e21_V_per_m2": -1.05, "asymmetry": 0.04, "isotope": "43Ca", "quadrupole_coupling_size_MHz": 1.03, "highest_NQR_line_MHz": 0.221}, "Cu": {"Vzz_1e21_V_per_m2": 3.79, "asymmetry": 0.01, "Vzz_axis": "along a", "isotope": "63Cu", "quadrupole_coupling_size_MHz": 20.2, "highest_NQR_line_MHz": 10.1}, "Zn1": {"Vzz_1e21_V_per_m2": 7.26, "asymmetry": 0.13, "isotope": "67Zn", "quadrupole_coupling_size_MHz": 21.4, "highest_NQR_line_MHz": 6.4}, "Zn2": {"Vzz_1e21_V_per_m2": 6.54, "asymmetry": 0.13, "isotope": "67Zn", "quadrupole_coupling_size_MHz": 19.3, "highest_NQR_line_MHz": 5.77}}}, "ground_state": {"method": "r²SCAN", "program": "dft", "energy_above_hull_meV_per_atom": 39, "magnetic_order": "none"}, "notes_on_the_results": {"notes": ["By Löwdin's projections, Cu's d orbitals hold 9.81 electrons, and dxy + dx²−y² − (dxz + dyz)/2 − dz² is −0.02, with z along the axis of Vzz. These counts move charge from anions to cations, so they compare only between sites with like neighbours, and to about 0.03 electron. A positive imbalance makes Vzz more positive, but uneven p orbitals, which aren't counted, often outweigh it.", "At Ca1, Ca2, Zn1 and Zn2, a coarser mesh of k-points may change the gradient by up to a quarter, or by 0.04 × 10²¹ V/m² where it is small."]}, "run_times": {"this_property": ["r²SCAN single point with electric field gradients, 2 runs (12 atoms): 10 s (400 k-points) and 18 s (720 k-points) on 16 vCPUs (AMD EPYC).", "r²SCAN single point (12 atoms, 400 k-points): 17 s on 16 vCPUs (AMD EPYC).", "Together these used 12 vCPU-minutes."]}}